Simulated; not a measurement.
{"material": "amorphous Zn₅₆Ga₂₆Sn₁₈ oxide", "nominal_atomic_percent": {"Ga": 11.26, "O": 56.71, "Sn": 7.79, "Zn": 24.24}, "how_its_cells_were_made": "The learned potential PET-MAD-S 1.6 cooled 6 melts of about 103 atoms (starting temperature 2800 to 3400 K) at 62 to 74 K/ps, with its pressure corrected to DFT's, to 45% of their starting temperature, and then to 300 K in a few ps. VASP, in r²SCAN+rVV10 without spin, then relaxed each glass's atoms and volume at 0 K. Springs kept the hot anions from pairing. So fast a quench leaves more disorder than a real glass has, and the composition may really crystallise or unmix.", "cell": "Number 5 of 6. One cell's values scatter about the glass's.", "atoms_in_the_cell": {"Ga": 12, "O": 59, "Sn": 8, "Zn": 25}, "structure": {"method": "A learned potential's quench, last relaxed in r²SCAN+rVV10 by our DFT code.", "cubic_cell_side_angstrom": 10.605, "positions_angstrom": {"Ga": [[2.96, 0.87, 7.53], [3.66, 7.7, 1.96], [9.17, 4.56, 7.84], [7.59, 2.76, 1.57], [5.63, 5.93, 6.81], [8.09, 6.14, 5.05], [3.86, 2.23, 4.58], [1.82, 3.55, 9.36], [5.87, 8.02, 4.05], [8.92, 2.4, 4.88], [3.66, 10.37, 3.03], [1.34, 5.35, 1.73]], "O": [[0.44, 4.57, 7.8], [5.72, 4.09, 6.65], [0.08, 4.0, 2.28], [6.33, 10.54, 10.24], [4.21, 8.97, 4.93], [4.3, 1.47, 6.36], [3.07, 4.84, 8.71], [2.65, 4.17, 2.56], [3.53, 0.43, 9.22], [1.78, 6.39, 3.51], [3.75, 0.4, 1.21], [7.74, 4.55, 1.7], [2.55, 1.22, 3.8], [5.8, 2.37, 1.35], [0.67, 2.01, 9.8], [8.08, 4.31, 4.57], [1.52, 9.64, 10.39], [9.67, 0.59, 5.05], [8.35, 5.08, 9.48], [6.92, 0.27, 7.2], [9.84, 8.64, 5.84], [4.79, 3.69, 3.77], [5.07, 8.96, 2.56], [4.46, 8.06, 0.12], [9.94, 10.52, 8.01], [7.45, 7.13, 3.24], [7.9, 8.4, 8.45], [2.85, 3.76, 5.44], [8.75, 2.82, 7.51], [2.42, 8.96, 2.58], [5.68, 6.15, 8.65], [0.59, 1.25, 1.84], [7.15, 1.91, 5.3], [7.67, 9.91, 2.09], [5.07, 0.77, 3.95], [0.04, 3.05, 4.85], [2.61, 6.51, 0.86], [5.16, 5.06, 0.46], [2.15, 10.02, 6.78], [10.29, 8.93, 3.07], [6.46, 6.9, 5.53], [2.93, 7.51, 8.5], [1.53, 7.32, 6.14], [8.5, 5.93, 6.86], [8.46, 1.85, 2.97], [5.76, 2.68, 9.0], [0.82, 4.63, 10.55], [4.68, 6.5, 3.11], [10.32, 6.83, 1.39], [4.8, 9.26, 7.45], [2.24, 2.54, 7.72], [9.54, 9.3, 0.43], [3.13, 2.67, 0.05], [7.22, 7.41, 0.67], [3.94, 6.27, 6.02], [10.54, 7.26, 8.86], [6.91, 9.52, 4.8], [8.6, 2.06, 0.11], [9.73, 6.25, 4.25]], "Sn": [[3.96, 6.24, 9.87], [0.45, 7.63, 4.48], [5.44, 10.45, 5.84], [4.94, 1.44, 10.38], [8.7, 8.11, 1.91], [1.96, 0.92, 0.39], [3.39, 5.28, 4.19], [3.28, 8.21, 6.57]], "Zn": [[6.5, 4.31, 9.75], [6.45, 9.57, 8.55], [1.07, 3.46, 6.33], [8.38, 10.06, 6.1], [9.19, 4.84, 2.99], [4.27, 3.67, 1.62], [1.37, 6.31, 7.93], [1.22, 2.66, 3.29], [9.64, 1.63, 8.74], [3.25, 9.13, 9.6], [10.39, 9.18, 9.3], [8.29, 0.17, 0.4], [9.29, 7.63, 7.38], [10.3, 2.9, 0.75], [0.88, 8.61, 1.36], [7.0, 0.52, 3.48], [6.39, 5.95, 1.84], [10.02, 5.98, 10.25], [6.84, 2.28, 7.34], [7.41, 6.89, 9.41], [0.32, 10.33, 6.33], [3.91, 3.7, 7.27], [10.0, 0.32, 3.11], [6.35, 3.6, 4.8], [6.06, 9.07, 0.91]]}}, "density": {"method": "The volume that VASP's r²SCAN+rVV10 gave after the learned potential's quench.", "known_error": "It was 4% from the measured density (root mean square) in 45 oxide glasses and dense films.", "g_per_cm3": 6.08}, "thermal_conductivity": {"method": "Calculated by the harmonic theory of Allen and Feldman, in r²SCAN+rVV10 without spin, by our plane-wave PAW DFT code. That relaxed the cell's atoms again at its volume, to 0.003 eV/Å, and found its force constants by perturbation theory, at 500 eV and Γ. They were interpolated to 4×4×4 wavevectors, with the long-ranged forces of the Born charges. A mode's diffusivity sums its couplings to the others by the heat flux, and we gave that sum's delta function a Gaussian's standard deviation of 0.98 meV, which is four spacings of the lower half of the modes. The modes have Bose–Einstein statistics, and the structure is frozen at every temperature. Anharmonicity, the long free paths of sound waves, any electrons' heat and a film's interfaces are left out.", "known_error": "It usually reads low, and it failed its check on films. For about 55 bulk oxide glasses at room temperature, it gave a median 0.8 of the measured value, and 0.65 to 1.1 for eight in ten. About a quarter of those were measured as diffusivities, which we multiplied by our own heat capacities. For 19 oxide and nitride films the median was 0.8 too, but that range was 0.5 to 1.6, and it predicted the changes between one laboratory's films no better than assuming none. In–Zn and In–Ga–Zn oxides read 0.45 to 0.75, and no oxide of Hf or Zr could be checked. Other temperatures are nearly unchecked, and the cold values can be much lower still, as Si₃N₄'s was at 100 K.", "at_300_k_w_per_m_k": 0.906, "along_x_y_and_z_at_300_k_w_per_m_k": [0.912, 0.907, 0.899], "by_temperature_w_per_m_k": {"100 K": 0.501, "150 K": 0.666, "200 K": 0.777, "250 K": 0.854, "300 K": 0.906, "400 K": 0.97, "500 K": 1.0, "600 K": 1.02}}, "dielectric_response": {"method": "Perturbation theory in r²SCAN+rVV10 by our DFT code, on a shifted 2×2×2 mesh, with the ions' part from the harmonic modes at Γ. One soft mode can dominate that part in a cell.", "known_error": "These weren't themselves checked against measurements. In 356 oxide cells both constants were a median 2% above those of a method in VASP, whose static constant erred by about 25% against measured oxides. That one was 1.6 to 1.8 times too high for five of nine films with much La or Zr, and only 0.4 to 0.6 of the four highest measured constants, those of Nb₂O₅, SrTa₂O₆, LaLuO₃ and a bismuth borate.", "electronic_dielectric_constant": 4.23, "static_dielectric_constant": 15.2, "mean_born_charges_e": {"Ga": 3.06, "O": -2.09, "Sn": 4.01, "Zn": 2.18}}, "run_times": ["r²SCAN+rVV10 relaxation, perturbation theory with a field and Allen–Feldman sums in our DFT code (104 atoms): 568 s on 16 vCPUs (AMD EPYC)."]}